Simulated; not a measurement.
{"formula": "Ba3YIr2O9", "space_group": "P6_3/mmc", "property": "plasma frequency and Fermi velocity", "method": {"name": "r²SCAN", "program": "The DFT code and BoltzTraP2 26.3.1", "known_error": "In our tests on 28 metals, its plasma frequencies missed the measured ones by 13% in the median and were mostly too high, most of all in the magnets Fe and FeSn, at 1.7 and 2.6 times the measured."}, "notes": ["BoltzTraP2 interpolated the bands from 672 irreducible k-points. The sums over the Fermi surface are at 300 K, without spin–orbit coupling. The plasma frequency is Drude's, unscreened. All electrons are taken to have one mean free path λ, which isn't calculated. Correlations that make electrons heavier are left out.", "These are the figures of the magnetic order that is given, and can change much with that order.", "The remaining notes are on the crystal's structure and ground state.", "Without a U, r²SCAN can turn an insulating oxide or halide with moments into a metal.", "r²SCAN can give a metal moments that are too large, or that the real one lacks, and can choose the wrong order."], "caution": "The crystal's structure or ground state is in some doubt; see the notes after the results.", "values": {"plasma_frequency_eV": 0.67, "rms_fermi_velocity_1e5_m_per_s": 1.01, "resistivity_times_mean_free_path_1e-16_ohm_m2": 119, "lowest_plasma_frequency_eV": 0.65, "highest_plasma_frequency_eV": 0.71, "resistivity_times_mean_free_path_along_best_axis_1e-16_ohm_m2": 114, "resistivity_times_mean_free_path_along_worst_axis_1e-16_ohm_m2": 121, "spin_polarisation_of_current_percent": -52}, "structure": {"cell": {"a": 5.885, "c": 14.542}, "sites": [["Ba", "2b", 0, 0, 0.25], ["Ba", "4f", "1/3", "2/3", 0.0926], ["Y", "2a", 0, 0, 0], ["Ir", "4f", "1/3", "2/3", 0.6648], ["O", "6h", 0.5086, 0.0172, 0.25], ["O", "12k", 0.1766, 0.3532, 0.5873]], "relaxed_in": "r²SCAN", "starting_structure": "a calculated one from the Materials Project"}, "ground_state": {"method": "r²SCAN", "program": "dft", "energy_above_hull_meV_per_atom": 0, "magnetic_order": "ferromagnetic", "kind_of_order_is_decided_in_this_method": false}, "notes_on_the_results": {"notes": ["The plasma frequency is 0.65 eV in the ab plane and 0.71 along c, with a root mean square of 0.67.", "The resistivity times λ is 121 × 10⁻¹⁶ Ω m² in the ab plane and 114 along c, with a harmonic mean of 119.", "The mean plasma frequency is 0.33 eV for the majority spin and 0.58 eV for the minority spin, which add in squares. In these sums the two spins have 0.08 and 0.17 states per eV and atom, with root-mean-square velocities of 0.87 and 1.07 × 10⁵ m/s. With one relaxation time, the current's spin polarisation is 52%, in favour of the minority spin.", "The remaining notes are on the crystal's structure and ground state.", "The magnetic order is undecided, since the lowest states are too close to rank with confidence.", "Spin–orbit coupling takes the ground state's density of states at the Fermi level from 0.29 to 0.36 per eV per atom."]}, "run_times": {"this_property": ["r²SCAN single point with band energies, 10 runs (30 atoms, 324 k-points, spin-polarised): from 32 s (bands at 48 k-points) to 2.4 min (bands at 320 k-points) on 16 vCPUs (AMD EPYC), summing to 15 min.", "BoltzTraP2, band interpolation and Boltzmann transport, 5 runs (30 atoms, 16 bands): from 4 s (30 irreducible k-points) to 8 s (672 irreducible k-points) on 4 vCPUs, summing to 26 s.", "Together these used 4.0 vCPU-hours."]}}